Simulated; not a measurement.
{"formula": "LaRuAl4Si2", "space_group": "P4/mmm", "property": "plasma frequency and Fermi velocity", "method": {"name": "r²SCAN", "program": "The DFT code and BoltzTraP2 26.3.1", "known_error": "In our tests on 28 metals, its plasma frequencies missed the measured ones by 13% in the median and were mostly too high, most of all in the magnets Fe and FeSn, at 1.7 and 2.6 times the measured."}, "notes": ["BoltzTraP2 interpolated the bands from 864 irreducible k-points. The sums over the Fermi surface are at 300 K, without spin–orbit coupling. The plasma frequency is Drude's, unscreened. All electrons are taken to have one mean free path λ, which isn't calculated. Correlations that make electrons heavier are left out."], "values": {"plasma_frequency_eV": 3.57, "rms_fermi_velocity_1e5_m_per_s": 5.03, "resistivity_times_mean_free_path_1e-16_ohm_m2": 21.2, "lowest_plasma_frequency_eV": 2.75, "highest_plasma_frequency_eV": 3.92, "resistivity_times_mean_free_path_along_best_axis_1e-16_ohm_m2": 18.3, "resistivity_times_mean_free_path_along_worst_axis_1e-16_ohm_m2": 31.1}, "structure": {"cell": {"a": 4.208, "c": 8.238}, "sites": [["La", "1a", 0, 0, 0], ["Ru", "1b", 0, 0, 0.5], ["Al", "4i", 0, 0.5, 0.3359], ["Si", "2h", 0.5, 0.5, 0.1415]], "relaxed_in": "r²SCAN", "starting_structure": "a calculated one, made by putting other elements into a structure from the Materials Project or the Crystallography Open Database and relaxing it with the learned potential PET-OMat"}, "ground_state": {"method": "r²SCAN", "program": "dft", "energy_above_hull_meV_per_atom": 5, "magnetic_order": "none"}, "notes_on_the_results": {"notes": ["The plasma frequency is 3.92 eV in the ab plane and 2.75 along c, with a root mean square of 3.57. On their own k-mesh, these sums have 0.35 states per eV and atom at the Fermi level.", "The resistivity times λ is 18.3 × 10⁻¹⁶ Ω m² in the ab plane and 31.1 along c, with a harmonic mean of 21.2."]}, "run_times": {"this_property": ["r²SCAN single point with band energies, 2 runs (8 atoms, 294 k-points): 10 s (bands at 60 k-points) and 14 s (bands at 147 k-points) on 4 vCPUs (AMD EPYC).", "r²SCAN single point with band energies, 5 runs (8 atoms, 294 k-points): from 9 s (bands at 354 k-points) to 12 s (bands at 864 k-points) on 16 vCPUs (AMD EPYC), summing to 51 s.", "BoltzTraP2, band interpolation and Boltzmann transport, 4 runs (8 atoms): from 4 s (4 bands, 60 irreducible k-points) to 9 s (4 bands, 864 irreducible k-points) on 4 vCPUs (AMD EPYC), summing to 23 s.", "Together these used 17 vCPU-minutes."]}}